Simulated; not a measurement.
{"formula": "VCo2Pt3", "space_group": "Cmmm", "property": "orbital make-up of the electronic states", "method": {"name": "r²SCAN, with Löwdin's projections of the states", "program": "our DFT code", "known_error": "In our tests on 61 crystals, our DFT code and VASP agreed within 0.05 eV on a centre and 1 point on a share nine times in ten, but another choice of orbitals often changes a share by 10 to 60% of itself, and typically moves a centre by 0.1 eV, or by 0.3 for an early metal's d and 0.7 for a metal's p."}, "notes": ["Our DFT code projects the states on free atoms' orbitals, made orthogonal by Löwdin's method, and our own script averages over energy, so counts and shares are approximate.", "A shell's centre is the mean energy of the middle 80% of its filled states, over all its element's atoms, and its marks are the means around their 10% and 90% points. Its count includes its share of the bonds, so a formally empty shell has one too.", "Energies are from the Fermi level, and states are counted down to −12 eV, or −17 for V 3d. A shell may have gaps between its marks, so its centre is a mean and needn't be a level. Weight in a distant band can pull a mark far out, and the centre too.", "Densities of states are of both spins, and are converged to about 5%, except beside narrow peaks and in dips. Those at the Fermi level are averaged over about 0.1 eV, so beside a steep edge they take in its tail.", "The rest of the states lies in shells that aren't named, such as most elements' outer s, or in no orbital, as between the atoms. Most metals' empty p shells aren't projected on, so their neighbours' counts and shares take in part of that weight.", "These states are calculated without spin–orbit coupling, which would split Pt 5d.", "The remaining notes are on the crystal's structure and ground state.", "r²SCAN puts the magnetic metals Cr, Fe and Co too low in energy beside many of their compounds, so one that has been made can seem unstable, most of all where that element is among its competing phases.", "r²SCAN can give a metal moments that are too large, or that the real one lacks, and can choose the wrong order."], "structure": {"cell": {"a": 3.818, "b": 11.445, "c": 7.523}, "sites": [["V", "4i", 0, 0.3404, 0], ["Co", "2a", 0, 0, 0], ["Co", "2d", 0, 0, 0.5], ["Co", "4j", 0, 0.328, 0.5], ["Pt", "4l", 0, 0.5, 0.2559], ["Pt", "8n", 0, 0.1664, 0.2454]], "relaxed_in": "r²SCAN", "starting_structure": "a calculated one from the Alexandria database"}, "values": {"filled_shells": {"V 3d": {"electrons_per_atom": 3.8, "centre_eV": -2.47, "lower_mark_eV": -5.7, "upper_mark_eV": -0.4}, "Co 3d": {"electrons_per_atom": 7.6, "centre_eV": -2.73, "lower_mark_eV": -5.1, "upper_mark_eV": -0.7}, "Pt 5d": {"electrons_per_atom": 8.9, "centre_eV": -4.13, "lower_mark_eV": -6.3, "upper_mark_eV": -1.7}}, "states_at_the_fermi_level_per_eV_per_atom": 0.71, "mean_states_per_eV_per_atom_in_ranges_from_the_fermi_level": {"−1.5 to 0 eV": 0.87, "−0.3 to 0 eV": 0.74, "0 to 0.3 eV": 0.83, "0 to 1.5 eV": 1.05}, "shares_at_the_fermi_level_percent": {"Co 3d": 41, "V 3d": 26, "Pt 5d": 20, "the rest": 13}, "states_at_the_fermi_level_per_eV_per_atom_of_its_element": {"V 3d": 1.1, "Co 3d": 0.88, "Pt 5d": 0.28}}, "ground_state": {"method": "r²SCAN", "program": "our DFT code", "energy_above_hull_meV_per_atom": 50, "magnetic_order": "ferrimagnetic"}, "notes_on_the_results": {"notes": ["Within 1.5 eV of the Fermi level the density of states, per eV and atom and averaged over about 0.1 eV, is highest (1.32) at the lower end of that range. Within 1.5 eV of the Fermi level it is lowest (0.64) at the upper end of that range."]}, "run_times": {"this_property": ["Our DFT code, r²SCAN single point with density of states (12 atoms, 500 k-points, 2,916-point k-mesh for the density of states, spin-polarised): 3.6 min on 16 vCPUs (Intel Xeon)."]}}